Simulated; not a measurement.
{"property": "formation energy and charge levels of a defect in a 2D semiconductor or insulator", "host": "monolayer MoS₂ (2H)", "formula": "MoS2", "defect": "an adatom of Cl", "symbol": "Cl_ad", "series": ["Adatoms on monolayer MoS₂, with what is put in changing", "Monolayers with Cl as an adatom, with the host changing", "Cl_ad in monolayer MoS₂, with the biaxial strain changing"], "method": "Plane-wave PAW DFT in our DFT code, on a free-standing monolayer that repeats only in its plane, with no symmetry and no vibrations. r²SCAN+rVV10 made 75 rough relaxations in a cell of 48 sites at one k-point, from different sites, remade bonds, random moves and net spins, and from the lowest neutral shapes among 120 relaxations in the learned potential PET-MAD and in another. r²SCAN+rVV10 relaxed the lowest few at each charge in the main cell of 108 sites at Γ, and HSE06, which has no dispersion here, relaxed the lowest few of those, and each charge's shape at the next. r²SCAN+rVV10 also tried HSE06's lowest. rev-vdW-DF2 relaxed only r²SCAN+rVV10's lowest, or failing that HSE06's. Each of these three functionals has its own lattice, which is held. Forces were brought under 0.025 eV/Å. The charges from −2 to +2 were tried. The screened hybrid is a single point on HSE06's structure. It is r²SCAN with a share of exact exchange that follows the sheet's calculated screening, from 6% at short range to 100% at long range. Spin–orbit coupling is only in the values that name it, which are single points with any moment along the normal. Each listed charge's lowest state in the main cell was tested by our DFT code's search for lower electronic states. A charged cell is corrected to a lone defect by our own form of the dielectric-slab correction (after Komsa and others, Phys. Rev. X 4, 031044), with r²SCAN+rVV10's static polarisabilities and the far atoms' potentials.", "lab_check_and_known_error": "This kind missed its lab check for levels, sites and ionisation energies, and passed it for the type of doping. The levels were measured by tunnelling in Mo and W dichalcogenides on substrates, while these sheets are free, and are themselves uncertain by 0.1 to 0.35 eV. With spin–orbit shifts added, HSE06's one-electron levels missed 21 measured depths by 0.30 eV on average (14% of the gap, against a mark of 10%), mostly by being shallower, and ordered 87% of clearly different pairs rightly. Its charge transition levels missed 12 by 0.29 eV (15%), the screened hybrid's by 0.27 (14%), and both ordered only 55% rightly. HSE06 had the measured type of doping in 24 of 26 cases, and the site, shape or spin in 10 of 14, some of them measured on thicker crystals, and two hosts' ionisation energies missed by 3% on average. Before doubtful measurements were set aside those were 25 of 29, 10 of 15 and, for three hosts, 6%. No formation energy was checked against a measurement. In r²SCAN+rVV10, and mostly in Mo and W dichalcogenides, a cell about twice as large moved formation energies and levels by 0.02 eV on average (under 1% of the mean energy or gap), though a shallow carrier's can move by 0.2. In that functional VASP repeated 49 formation energies to 0.02 eV on average (0.7% of their mean size), and 99 levels to under 0.01 eV (0.3% of the gap). In 59 cases from across this kind, a search with three times the starts found an HSE06 state that was over 0.1 eV lower (4% of a typical gap) at 10 of 195 charges, by up to 0.85 eV, though at none in a Mo or W dichalcogenide.", "definitions": "A defect counts as named while its guests stay near their sites and no other atom leaves its own by most of a bond. Other defects of the same atoms, such as swaps, weren't searched in full. Charge transition levels are thermodynamic, between the lowest shapes and spins found at each charge, and include the weakly screened energy of charging a sheet in vacuum. Of the band gaps, only the screened hybrid's and G₀W₀'s have that energy too, so a level just beyond another method's edge (a negative depth) can be inside a free sheet's gap. The screened hybrid's depths can be a few tenths of an eV too large, as its gap is mostly wider than G₀W₀'s and lacks spin–orbit coupling. A substrate or a dielectric would narrow the gap, and make donors and acceptors shallower. A carrier spreads over the cell if its mean weight on the outer half of the atoms is over 60% of that on all. A charge that is only such a carrier isn't counted, and a method that doesn't hold a charge has no value for its levels. A defect that is positive at mid-gap acts as a donor, and one that is negative as an acceptor, while a neutral one may still be a deep trap. There two charges are given where a level lies within 0.1 eV, and a neutral defect's spread carrier counts as given up. The screening length is 2π times the in-plane polarisability. One-electron levels are Kohn–Sham eigenvalues above that method's valence band, aligned by the far atoms with no charge correction. They're among the ten bands on either side of the last filled one, less those that spread over the cell. Without spin or spin–orbit coupling each holds two electrons. HSE06's solid reservoirs have r²SCAN+rVV10's cells, which are scaled to its own minimum unless they hold layers, chains or molecules. In a limit that is rich in one of the host's elements, the monolayer sets the other's, and no further compound is considered. A method in which the monolayer is unstable against its elements has no such limits. Heights count from the bent sheet, and nearest atoms are in Å from the defect's middle, with z along the normal. Moments are Hirshfeld's. A small v is a vacancy.", "notes": ["At the charge +2, r²SCAN+rVV10 didn't hold a further hole at the defect.", "At the charge -2, r²SCAN+rVV10 didn't hold a further electron at the defect."], "host_values": {"lattice_constants_Å": {"HSE06": [3.15], "r²SCAN+rVV10": [3.172], "rev-vdW-DF2": [3.17]}, "bonds_in_HSE06_Å": {"Mo–S": [2.39]}, "band_gap_eV": {"HSE06": 2.22, "screened hybrid": 2.75, "r²SCAN+rVV10": 1.77, "rev-vdW-DF2": 1.73, "r²SCAN+rVV10 with spin–orbit coupling": 1.73, "G₀W₀ from r²SCAN, on HSE06's structure": 2.49}, "valence_band_from_the_vacuum_eV": {"HSE06": -6.38, "screened hybrid": -6.66, "r²SCAN+rVV10": -6.16, "rev-vdW-DF2": -6.16, "r²SCAN+rVV10 with spin–orbit coupling": -6.12}, "static_screening_length_in_r²SCAN+rVV10_Å": 42.2, "formation_energy_eV_per_formula_unit": {"HSE06": -2.92, "r²SCAN+rVV10": -2.78, "rev-vdW-DF2": -2.68}}, "formation_energy_when_neutral_eV": {"from Cl₂ gas": {"HSE06": 0.77, "r²SCAN+rVV10": 0.46, "rev-vdW-DF2": 0.43}}, "energy_released_as_the_free_neutral_atom_joins_the_sheet_eV": {"HSE06": 0.53, "r²SCAN+rVV10": 0.85, "rev-vdW-DF2": 0.98}, "charge_with_the_Fermi_level_at_mid_gap": {"HSE06": "0", "screened hybrid": "0", "r²SCAN+rVV10": "0", "rev-vdW-DF2": "0"}, "charges_stable_within_the_gap": {"HSE06": [1, 0, -1], "screened hybrid": [1, 0, -1]}, "charge_transition_levels": [{"transition": "(+1/0)", "from_the_vacuum_eV": {"HSE06": -5.83, "screened hybrid": -5.9, "r²SCAN+rVV10": -5.88, "rev-vdW-DF2": -5.96, "r²SCAN+rVV10 with spin–orbit coupling": -5.88}, "above_the_valence_band_eV": {"HSE06": 0.55, "screened hybrid": 0.76, "r²SCAN+rVV10": 0.28, "rev-vdW-DF2": 0.2, "r²SCAN+rVV10 with spin–orbit coupling": 0.25}, "below_the_conduction_band_eV": {"HSE06": 1.67, "screened hybrid": 2.0, "r²SCAN+rVV10": 1.49, "rev-vdW-DF2": 1.53, "r²SCAN+rVV10 with spin–orbit coupling": 1.48}}, {"transition": "(0/-1)", "from_the_vacuum_eV": {"HSE06": -4.88, "screened hybrid": -4.94, "r²SCAN+rVV10": -4.98, "rev-vdW-DF2": -5.12, "r²SCAN+rVV10 with spin–orbit coupling": -4.98}, "above_the_valence_band_eV": {"HSE06": 1.49, "screened hybrid": 1.71, "r²SCAN+rVV10": 1.18, "rev-vdW-DF2": 1.04, "r²SCAN+rVV10 with spin–orbit coupling": 1.14}, "below_the_conduction_band_eV": {"HSE06": 0.73, "screened hybrid": 1.04, "r²SCAN+rVV10": 0.59, "rev-vdW-DF2": 0.69, "r²SCAN+rVV10 with spin–orbit coupling": 0.58}}], "agreement_of_the_methods": "HSE06, r²SCAN+rVV10 and rev-vdW-DF2 agree on the sign of the formation energy from the elements, and span 0.34 eV, or 44% of the largest. HSE06, screened hybrid, r²SCAN+rVV10 and rev-vdW-DF2 agree on its charge at mid-gap. From the vacuum, the 4 functionals' (+1/0) levels span 0.13 eV, or 6% of HSE06's gap. From the vacuum, the 4 functionals' (0/-1) levels span 0.24 eV, or 11% of HSE06's gap.", "states": [{"charge": 1, "method": "HSE06", "net_spin_μB": 0, "structure": "One Cl lies 1.88 Å beyond the sheet's outer plane of atoms, in line with a site of S along the normal, with 1 S at 1.99 Å.", "Bader_charges_e": ["Cl -0.14"], "one_electron_levels_in_the_gap_eV": {"HSE06": ["1.69: empty, 43% on S, 33% on Mo, 23% on Cl"], "r²SCAN+rVV10 with spin–orbit coupling": ["1.07 (×2): empty"]}, "charge_correction_eV": 0.81, "nearest_atoms": ["Cl 0.00 0.00 3.44", "S 0.00 0.00 1.44", "S 1.59 -2.75 1.56", "S 3.18 0.00 1.56", "S 1.59 2.76 1.56", "S -1.59 2.76 1.56", "S -1.60 -2.76 1.56", "S -3.19 0.00 1.56"]}, {"charge": 0, "method": "HSE06", "net_spin_μB": 1, "structure": "One Cl lies 2.41 Å beyond the sheet's outer plane of atoms, in line with a site of S along the normal, with 1 S at 2.45 Å.", "largest_moments_μB": ["Cl 0.55", "S 0.20"], "Bader_charges_e": ["Cl -0.30"], "one_electron_levels_in_the_gap_eV": {"HSE06": ["0.10: up, filled, 43% on Mo, 40% on S, 17% on Cl", "1.55: down, empty, 43% on Cl, 33% on S, 24% on Mo"], "r²SCAN+rVV10 with spin–orbit coupling": ["0.23: filled", "1.04: empty"]}, "nearest_atoms": ["Cl 0.00 0.00 3.96", "S -0.01 0.00 1.52", "S 3.14 0.00 1.55", "S 1.57 -2.73 1.55", "S 1.56 2.74 1.55", "S -1.59 -2.73 1.55", "S -1.59 2.74 1.55", "S -3.17 0.00 1.55"]}, {"charge": -1, "method": "HSE06", "net_spin_μB": 0, "structure": "One Cl lies 2.44 Å beyond the sheet's outer plane of atoms, in a hollow, with 3 S at 3.03 Å. No covalent bond's length joins the Cl to the sheet.", "Bader_charges_e": ["Cl -0.70"], "one_electron_levels_in_the_gap_eV": {"HSE06": ["0.62 (×2): filled, 87% on Cl, 8% on S, 5% on Mo", "0.76: filled, 66% on Cl, 19% on S, 15% on Mo"], "r²SCAN+rVV10 with spin–orbit coupling": ["0.58 (×2): filled", "0.67 (×2): filled", "0.71 (×2): filled"]}, "charge_correction_eV": 1.02, "nearest_atoms": ["Cl 0.00 0.00 3.99", "S -1.57 0.91 1.57", "S 1.57 0.91 1.57", "S 0.00 -1.81 1.57", "Mo 0.00 1.81 0.01", "Mo -1.57 -0.90 0.01", "Mo 1.57 -0.90 0.01", "S -3.15 -1.82 1.56", "S 0.00 3.63 1.56", "S 3.15 -1.82 1.55"], "next_states_found": [{"higher_by_eV": {"HSE06": 0.13}, "net_spin_μB": 0, "structure": "One Cl lies 2.57 Å beyond the sheet's outer plane of atoms, in line with a site of Mo along the normal, with 3 S at 3.14 Å and 1 Mo at 4.12 Å. No covalent bond's length joins the Cl to the sheet."}]}], "run_times": ["r²SCAN+rVV10 single point in our DFT code (48 atoms): 16 s on 4 vCPUs (AMD EPYC).", "r²SCAN+rVV10 rough relaxations of the search, up to eight in turn, in our DFT code, 17 runs (49 atoms): 46 to 7,936 s each on 4 vCPUs (AMD EPYC, Intel Xeon).", "relaxations with a learned potential, and not DFT (49 atoms): 7 s on one shared H100.", "relaxations with the learned potential PET-MAD, and not DFT (49 atoms): 120 s on 16 vCPUs (AMD EPYC).", "r²SCAN+rVV10 single point in our DFT code, 5 runs (108 to 109 atoms): 21 to 38 s each on 16 vCPUs (AMD EPYC).", "r²SCAN+rVV10 relaxation in our DFT code, 7 runs (109 atoms): 28 to 3,446 s each on 16 vCPUs (AMD EPYC, AMD EPYC 9755).", "HSE06 single point in our DFT code (108 atoms): 13 s on one H200.", "HSE06 relaxation in our DFT code, 8 runs (109 atoms): 72 to 925 s each on 16 vCPUs (AMD EPYC).", "HSE06 search for a lower electronic state in our DFT code, 3 runs (109 atoms): 638 to 895 s each on 16 vCPUs (AMD EPYC).", "r²SCAN+rVV10 search for a lower electronic state in our DFT code, 3 runs (109 atoms): 122 to 216 s each on 16 vCPUs (AMD EPYC).", "screened hybrid single point in our DFT code (108 atoms): 22 s on one H200.", "screened hybrid single point with a search for a lower electronic state in our DFT code, 3 runs (109 atoms): 680 to 1,585 s each on 16 vCPUs (AMD EPYC).", "rev-vdW-DF2 single point in our DFT code (108 atoms): 21 s on 16 vCPUs (AMD EPYC).", "rev-vdW-DF2 relaxation with a search for a lower electronic state in our DFT code, 3 runs (109 atoms): 33 to 102 s each on 16 vCPUs (AMD EPYC).", "r²SCAN+rVV10 spin–orbit single point in our DFT code (108 atoms): 10 s on one H200.", "r²SCAN+rVV10 spin–orbit single point with a search for a lower electronic state in our DFT code, 3 runs (109 atoms): 119 to 211 s each on 32 vCPUs (AMD EPYC)."]}